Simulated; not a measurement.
{"formula": "Ba3SrBi2S", "space_group": "Immm", "property": "electric field gradients and quadrupole couplings", "method": {"name": "r²SCAN+rVV10", "program": "dft", "known_error": "In our tests on 74 crystals, 83 quadrupole couplings of various elements lay typically 10% from the measured ones, and within 25% four times in five, though small ones can be far off."}, "notes": ["The gradients are for atoms at rest. Vzz is the tensor's principal value of largest size. A coupling is the size of eQVzz/h, for the isotope's tabulated quadrupole moment Q (Stone, IAEA, INDC(NDS)-0833, 2021, and for Bi arXiv:2503.19488). A site's number counts its element's sites in the structure's order. The gradients are calculated with harder PAW data than usual, which can change the gradients at elements other than Bi by about a tenth.", "Spin–orbit coupling is left out, which can move the gradients at and beside Bi. In our tests it moved some heavy elements' by next to nothing, and Bi's in Bi₂Se₃ by over half.", "The remaining notes are on the crystal's structure and ground state.", "The ground state's two gaps alone don't show whether spin–orbit coupling has inverted the bands.", "Without spin–orbit coupling, the gap in r²SCAN+rVV10 of a compound of Pb, Bi or Po can be far wider than the real one, as it is in PbTe and Bi₂Te₃.", "With spin–orbit coupling a gap in r²SCAN+rVV10 is usually too narrow, unless the bands are inverted, so it needn't be nearer the real one than the gap without."], "caution": "Some of these results are doubtful; see the notes after them.", "values": {"sites": {"Ba1": {"Vzz_1e21_V_per_m2": -18.9, "asymmetry": 0.16, "isotope": "137Ba", "quadrupole_coupling_size_MHz": 108, "highest_NQR_line_MHz": 54.1}, "Ba2": {"Vzz_1e21_V_per_m2": -10.4, "asymmetry": 0.08, "isotope": "137Ba", "quadrupole_coupling_size_MHz": 59.3, "highest_NQR_line_MHz": 29.7}, "Sr": {"Vzz_1e21_V_per_m2": -11.8, "asymmetry": 0.14, "isotope": "87Sr", "quadrupole_coupling_size_MHz": 87.3, "highest_NQR_line_MHz": 14.5}, "Bi": {"Vzz_1e21_V_per_m2": -26.4, "asymmetry": 0.77, "Vzz_axis": "along c (towards a neighbouring Ba)", "isotope": "209Bi", "quadrupole_coupling_size_MHz": 270, "highest_NQR_line_MHz": 42.7}, "S": {"Vzz_1e21_V_per_m2": 4.11, "asymmetry": 0.84, "isotope": "33S", "quadrupole_coupling_size_MHz": 6.9, "highest_NQR_line_MHz": 3.83}}}, "structure": {"cell": {"a": 5.567, "b": 5.757, "c": 18.362}, "sites": [["Ba", "2a", 0, 0, 0], ["Ba", "4j", 0.5, 0, 0.324], ["Sr", "2c", 0.5, 0.5, 0], ["Bi", "4j", 0.5, 0, 0.1323], ["S", "2d", 0.5, 0, 0.5]], "relaxed_in": "r²SCAN+rVV10", "starting_structure": "a calculated one from the Alexandria database"}, "ground_state": {"method": "r²SCAN+rVV10", "program": "dft", "energy_above_hull_meV_per_atom": 79, "magnetic_order": "none"}, "notes_on_the_results": {"notes": ["By Löwdin's projections, Bi's p orbital along the axis of Vzz holds 1.38 electrons, and the two across it 1.32 each on average. These counts move charge from anions to cations, so they compare only between sites with like neighbours, and to about 0.03 electron. In our tests an imbalance of under 0.2 electron followed the gradient poorly.", "Where the asymmetry is near 1, Vzz's sign and axis say little."]}, "run_times": {"this_property": ["r²SCAN+rVV10 single point with electric field gradients (7 atoms, 147 k-points, 800 eV cutoff): 85 s on 4 vCPUs (AMD EPYC).", "r²SCAN+rVV10 single point (7 atoms, 147 k-points): 22 s on 4 vCPUs (AMD EPYC).", "Together these used 7.1 vCPU-minutes."]}}